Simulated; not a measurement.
{"formula": "Ag2Al3", "space_group": "R-3m", "property": "orbital make-up of the electronic states", "method": {"name": "r²SCAN, with Löwdin's projections of the states", "program": "our DFT code", "known_error": "In our tests on 61 crystals, our DFT code and VASP agreed within 0.05 eV on a centre and 1 point on a share nine times in ten, but another choice of orbitals often changes a share by 10 to 60% of itself, and typically moves a centre by 0.1 eV, or by 0.3 for an early metal's d and 0.7 for a metal's p."}, "notes": ["Our DFT code projects the states on free atoms' orbitals, made orthogonal by Löwdin's method, and our own script averages over energy, so counts and shares are approximate.", "A shell's centre is the mean energy of the middle 80% of its filled states, over all its element's atoms, and its marks are the means around their 10% and 90% points. Its count includes its share of the bonds, so a formally empty shell has one too.", "Energies are from the Fermi level, and states are counted down to −12 eV, or −17 for Al 3p. A shell may have gaps between its marks, so its centre is a mean and needn't be a level. Weight in a distant band can pull a mark far out, and the centre too.", "Densities of states are of both spins, and are converged to about 5%, except beside narrow peaks and in dips. Those at the Fermi level are averaged over about 0.1 eV, so beside a steep edge they take in its tail."], "caution": "Some of these results are doubtful; see the notes after them.", "structure": {"cell": {"a": 2.94, "c": 32.863}, "sites": [["Ag", "6c", 0, 0, 0.4003], ["Al", "3a", 0, 0, 0], ["Al", "6c", 0, 0, 0.1999]], "relaxed_in": "r²SCAN", "starting_structure": "a calculated one from the Alexandria database"}, "values": {"filled_shells": {"Ag 4d": {"electrons_per_atom": 9.8, "centre_eV": -5.85, "lower_mark_eV": -7.1, "upper_mark_eV": -4.4}, "Al 3p": {"electrons_per_atom": 2.3, "centre_eV": -4.24, "lower_mark_eV": -8.4, "upper_mark_eV": -0.8}}, "states_at_the_fermi_level_per_eV_per_atom": 0.27, "mean_states_per_eV_per_atom_in_ranges_from_the_fermi_level": {"−1.5 to 0 eV": 0.29, "−0.3 to 0 eV": 0.23, "0 to 0.3 eV": 0.34, "0 to 1.5 eV": 0.31}, "shares_at_the_fermi_level_percent": {"Al 3p": 46, "Ag 4d": 8, "the rest": 45}, "states_at_the_fermi_level_per_eV_per_atom_of_its_element": {"Ag 4d": 0.056, "Al 3p": 0.21}}, "ground_state": {"method": "r²SCAN", "program": "our DFT code", "energy_above_hull_meV_per_atom": 16, "magnetic_order": "none"}, "notes_on_the_results": {"notes": ["Within 1.5 eV of the Fermi level the density of states, per eV and atom and averaged over about 0.1 eV, is highest (0.38) at +0.25 eV. Within 1.5 eV of the Fermi level it is lowest (0.22) at −0.20 eV.", "The rest of the states lies in shells that aren't named, such as most elements' outer s, or in no orbital, as between the atoms. At the Fermi level it is so large that the named shells are a poor description. Most metals' empty p shells aren't projected on, so their neighbours' counts and shares take in part of that weight."]}, "run_times": {"this_property": ["Our DFT code, r²SCAN single point with density of states (5 atoms, 14×14×14 k-mesh, 26×26×26 k-mesh for the density of states): 20 s on 16 vCPUs (AMD EPYC)."]}}